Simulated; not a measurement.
{"formula": "Ba6Si2Bi", "space_group": "Immm", "property": "magnetic ground state among collinear orders", "method": {"name": "r²SCAN", "program": "dft", "known_error": "On metals with no moment on V to Ni or in an f shell in our tests, it told rightly whether a magnet has a net moment or is an antiferromagnet in 4 of 7, gave moments to 7 of 18 that have no magnetic order, and made weak magnets' moments several times too large. Its competing phases and elements may have used any of our builds. Put on one zero, their energies agreed within 0.13 meV per atom in nine of ten, but about one magnetic run in fifty ended in another state."}, "notes": ["The values with spin–orbit coupling rest on a further run, with no atom moved and the spins started along c. All the others leave it out."], "caution": "Some of these results are doubtful; see the notes after them.", "structure": {"cell": {"a": 10.938, "b": 11.558, "c": 11.922}, "sites": [["Ba", "8l", 0, 0.2866, 0.223], ["Ba", "8m", 0.201, 0, 0.1796], ["Ba", "8n", 0.2856, 0.3158, 0], ["Si", "4g", 0, 0.1083, 0], ["Si", "4i", 0, 0, 0.3969], ["Bi", "2b", 0, 0.5, 0.5], ["Bi", "2d", 0.5, 0, 0.5]], "relaxed_in": "r²SCAN", "starting_structure": "a calculated one from the Alexandria database"}, "values": {"magnetic_order": "ferromagnetic", "kind_of_order_is_decided_in_this_method": false, "net_moment_μB_per_formula_unit": 0.76, "magnetisation_T": 0.024, "spin_polarisation_at_fermi_level_percent": -52, "with_spin_orbit": {"net_spin_moment_μB_per_formula_unit": 0.77}, "without_it_on_the_same_k_points": {"net_spin_moment_μB_per_formula_unit": 0.78}, "list_of_orders": [{"order": "parallel spins", "energy_meV_per_magnetic_atom": 0}, {"order": "no moments", "energy_meV_per_magnetic_atom": 3.5}]}, "ground_state": {"method": "r²SCAN", "program": "dft", "energy_above_hull_meV_per_atom": 54}, "notes_on_the_results": {"notes": ["By their coarse meshes of k-points, the list's energies can be several meV off.", "The polarisation is averaged over about 0.1 eV, and is negative since it favours the minority spin.", "The magnetic order is undecided, since the lowest states are too close to rank with confidence. One of them has no moments, and the values are for another. The moment lies between the atoms. DFT often gives a metal weak moments that the real one lacks, so this one's may not be real.", "This is the lowest state found from eight collinear starts. The list's distances and energies, per Ba, are from rougher runs with fewer k-points, on the structure relaxed from parallel spins. With the two compared states relaxed and with the full k-points, the best other state lies 3.2 meV per Ba higher. Most of the moment lies outside the spheres of the atoms that count as magnetic, so these energies aren't couplings between those atoms' spins."]}}